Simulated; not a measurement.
{"formula": "Pd4AgBi", "space_group": "C2/m", "property": "barrier to an atom's migration", "of": {"atom": "Pd", "mechanism": "vacancy", "path": "the easiest"}, "method": {"name": "r²SCAN in a supercell, on paths from nudged elastic bands in the learned potential PET-MAD", "program": "The DFT code, with UPET 0.3.1 and ASE 3.30 for the paths", "known_error": "For vacancies in eight pure metals in our tests, plain r²SCAN missed measured barriers by 0.12 eV on average."}, "notes": ["The barrier is the least energy, above the lowest form of one isolated vacancy, at which the hops that were found join into an endless path. The energy to make the vacancy, its binding to other defects, and zero-point motion are left out.", "The supercell has 48 atoms and repeats every 9.1 Å, with the crystal's lattice held. The vacancy is neutral, since the crystal is a metal.", "The potential's own figures, the neighbours at the saddle and the size corrections come from structures that the learned potential PET-MAD relaxed and DFT didn't. The potential was trained on r²SCAN.", "Each energy has its own size correction, for the strain between the defect and its periodic copies, which the potential finds in a cell of 288 atoms.", "An element's sites are numbered in the order in which the structure lists them.", "The search follows a limited number of forms and hops, and can miss a lower path.", "Fixed settings of the search for hops, unless a run says otherwise: BFGS relaxes the defect's forms to 0.015 eV/Å or for 150 steps, whichever comes first. Each hop is first relaxed halfway along, in up to 5 of the roomiest ways past the atoms in between. Only hops that may bear on a barrier, and a few more, get a band, by one of those ways. Another way gets one only if its middle lies below that band's top, so a lower way can be missed. A band starts with 5 to 9 images between its ends, and has springs of 1 eV/Å² and the improved tangent. FIRE moves it to 0.3 eV/Å or for 25 steps, and then, with its top image climbing and looser limits for the others, to 0.04 eV/Å or for 80 steps. A band that passes a resting place is split there. A top image that hasn't settled is then moved on its own, by BFGS. A hop is given up if its ends relax to other places, if over 0.12 eV/Å is left on its top image, or if an atom jumps over 2.2 Å between images. In a larger cell BFGS relaxes each form and saddle to 0.01 eV/Å or for 110 steps, with a saddle kept from moving along its unstable mode, or along its band if none is found. It counts as lost there if its fastest atom's distance to one of its 4 nearest neighbours changes by over 0.3 Å. Any band still running 120 minutes into the search is stopped, and so is any relaxation at 180 minutes.", "Fixed settings of the denser bands in PET-MAD: up to 12 hops that still have no saddle, and may decide the easiest path or the barrier that was asked for, get such bands from two starts, and keep the lower. Those have 7 to 35 images between their ends, whatever number the run has set, and springs of 5 eV/Å². FIRE moves them whole for up to 250 steps, and only then do their top images climb, by BFGS. They are given up 220 minutes into the search, and in this potential the search's other two limits on time are 180 minutes longer than usual.", "Fixed settings of DFT's correction of a hop: it takes up to 10 quasi-Newton steps, which start from the potential's force constants and move no atom over 0.2 Å. They end once the next is predicted to change the energy by under 0.02 eV, or 0.06 after the last that is allowed, and that change is added. A saddle whose first forces reach 0.15 eV/Å (rms) is also tested by a step off it, if any step is left.", "The values leave out spin–orbit coupling."], "structure": {"cell": {"a": 9.084, "b": 4.013, "c": 5.871, "beta": 109.39}, "sites": [["Pd", "4i", 0.3303, 0, 0.161], ["Pd", "4i", 0.3347, 0, 0.6726], ["Ag", "2a", 0, 0, 0], ["Bi", "2c", 0, 0, 0.5]], "relaxed_in": "r²SCAN", "starting_structure": "a calculated one from the Alexandria database"}, "values": {"barrier_eV": 0.7, "path_crosses_the_crystal": "along b", "hops_calculated_in_DFT": [{"between": "Pd2 and Pd2", "length_Å": 2.9, "saddle_above_the_lowest_form_eV": 0.7}, {"between": "Pd2 and Pd1", "length_Å": 2.86, "saddle_above_the_lowest_form_eV": 0.8}], "neighbours_of_the_moving_atom": {"at_the_limiting_saddle": "2 Bi at 2.65 Å and 4 Pd at 2.69 to 3.09 Å", "nearest_other_atom_there": "Ag at 3.11 Å", "nearest_Bi_there_had_they_not_moved": "2.48 Å", "nearest_Bi_when_it_is_on_its_lattice_site": "3 at 2.88 Å"}, "size_correction_in_the_barrier_eV": -0.01, "by_the_learned_potential_alone": {"barrier_eV": 0.81, "energies_along_the_limiting_hop_without_size_correction_eV": [0.0, 0.25, 0.64, 0.81, 0.65, 0.26, 0.01], "limiting_hop_bows_by_Å": 0.0}}, "ground_state": {"method": "r²SCAN", "program": "dft", "energy_above_hull_meV_per_atom": 38, "magnetic_order": "none"}, "notes_on_the_results": {"notes": ["As the potential relaxes it, without DFT, the vacancy is lowest at Pd2. It is 0.28 eV higher at Pd1.", "For the lowest vacancy, the limiting saddle and the other saddle, DFT's energy is that of a structure which the potential relaxed and DFT didn't, since DFT's forces on it were already small. Only hops between Pd's own sites were tried, though in an alloy a path through another element's may be lower.", "On the potential's vacancy and saddle, r²SCAN found forces of 0.04 eV/Å (rms), for which the change from relaxing, under 0.02 eV, was only estimated.", "Of 12 candidate hops, the potential has a finished band for 6. With no correction for the cell's size, it has the limiting hop's top at 0.81 eV. The lowest hops that this calculation left to the potential are one from Pd2 to Pd1, of 2.88 Å along c, with its top at 0.86 eV; one from Pd1 to Pd1, of 2.81 Å, at 1.04 eV; one from Pd2 to Pd1, of 2.87 Å along [201], at 1.12 eV. Those with no finished band include one from Pd2 to Pd2, of 4.02 Å along [102], whose roughly relaxed middle lies at 2.84 eV.", "By the potential alone, on structures that it relaxed and with its size corrections, joining hops into one network in the bc plane takes 0.11 eV more than its own easiest path.", "Joining hops into one network in all three directions takes 1.03 eV, by a calculation that rests partly on structures which only the potential relaxed.", "In the supercell the potential has 0.81 eV for the saddle that limits its own easiest path, and on the same structures, with no atom moved, a second potential, PET-OMat, has 0.78 eV."]}, "run_times": {"this_property": ["The learned potential PET-MAD, relaxations and nudged elastic bands for a vacancy's hops, then single points of the smaller cell in PET-OMat (47 atoms, at least 6 paths, minima and saddles relaxed again with 287 atoms): 2.0 min on 16 vCPUs (AMD EPYC).", "The learned potential PET-MAD, finite-difference Hessian to precondition DFT's steps, 3 runs (47 atoms): 49 to 65 s each on 4 vCPUs (AMD EPYC), summing to 2.9 min.", "r²SCAN single point, 3 runs (47 atoms, 80 k-points): 70 s to 3.0 min each on 16 vCPUs, summing to 6.7 min.", "Together these used 2.5 vCPU-hours."]}}